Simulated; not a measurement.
{"formula": "Zr6GaC4", "space_group": "Cmcm", "property": "surface energy and work function", "of": {"face": "(0 2 1)", "terminations": ["Zr, with C at 1.22 Å, C at 1.56 Å and ZrGa at 2.44 Å beneath it as cut", "Zr, with C at 0.30 Å, Zr at 0.79 Å, ZrC at 1.72 Å, Zr at 1.84 Å, Zr at 1.99 Å and ZrC at 2.27 Å beneath it as cut"]}, "method": {"name": "r²SCAN on a slab", "program": "dft", "known_error": "In our r²SCAN tests on four faces of Fe and Ni, work functions were 0.25 to 1.0 eV too low, and Fe's mean surface energy matched measurement; other magnets' are untested."}, "notes": ["The slab was started in the crystal's magnetic order, and no other was tried at the face.", "The surface stress is rough: in our test on one face of a metal, it went from 0.8 to 1.9 N/m with the mesh and the thickness.", "The cut isn't flat, but goes round some atoms.", "The slab's two sides differ, so its energy and stress are their means, and any pair of numbers is in the order of the terminations.", "The slab is bare and stoichiometric. A learned potential (PET-OMat) chose its cut and starting positions, from which r²SCAN relaxed it, with its middle held. A reconstruction may have been missed, and no other thickness was tried."], "caution": "The crystal's structure or ground state is in some doubt; see the notes after the results.", "structure": {"cell": {"a": 3.387, "b": 11.233, "c": 17.623}, "sites": [["Zr", "4a", 0, 0, 0], ["Zr", "4c", 0, 0.149, 0.25], ["Zr", "8f", 0, 0.2747, 0.578], ["Zr", "8f", 0, 0.4622, 0.1499], ["Ga", "4c", 0, 0.8391, 0.25], ["C", "8f", 0, 0.0892, 0.1226], ["C", "8f", 0, 0.3613, 0.0401]], "relaxed_in": "r²SCAN", "starting_structure": "a calculated one from the Alexandria database", "slab": {"atoms": 44, "thickness_A": 10.7, "surface_cell": {"a": 3.39, "b": 18.57, "gamma": 84.8}}}, "values": {"mean_surface_energy_J_per_m2": 2.84, "work_function_eV": [3.43, 3.34], "mean_tensile_surface_stress_averaged_over_directions_N_per_m": 0.3, "outer_atoms_move_out_from_slab_middle_A": [{"Zr": -0.29}, {"Zr": -0.2}]}, "ground_state": {"method": "r²SCAN", "program": "dft", "energy_above_hull_meV_per_atom": 0, "magnetic_order": "ferromagnetic", "kind_of_order_is_decided_in_this_method": false}, "notes_on_the_results": {"notes": ["The cut breaks 33.5 Zr–Zr (3.22 to 3.58 Å), 14.4 Zr–C (2.34 to 2.38 Å) and 11.2 Zr–Ga (2.73 to 3.29 Å) bonds per nm², for the two new faces together.", "Another cut of this face gives 2.73 J/m².", "The remaining notes are on the crystal's structure and ground state.", "The magnetic order is undecided, since no order with opposed spins was tried. DFT often gives a metal weak moments that the real one lacks, so this one's may not be real."]}, "run_times": {"this_property": ["The learned potential PET-OMat, first guess at the structure, which DFT may not use (22 atoms): 7 s on 4 vCPUs (Intel Xeon).", "The learned potential PET-OMat, screening and relaxations of candidate slabs, 4 runs: from 65 s (at most 96 atoms, 1 face) to 4.8 min (at most 96 atoms, 11 faces) on 16 vCPUs (AMD EPYC), summing to 8.8 min.", "r²SCAN relaxation in a fixed cell, 4 runs (spin-polarised, cell with vacuum): from 2.1 min (22 atoms, 121 k-points, 5 steps) to 9.0 min (88 atoms, 12 k-points, 7 steps) on 16 vCPUs (AMD EPYC), summing to 19 min.", "r²SCAN single point, 8 runs (spin-polarised): from 2.3 min (22 atoms, 256 k-points, cell with vacuum) to 17 min (88 atoms, 24 k-points, cell with vacuum) on 16 vCPUs (AMD EPYC), summing to 41 min.", "Together these used 18 vCPU-hours.", "These runs were for 4 cuts of its faces together."]}}